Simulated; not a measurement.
{"formula": "Mg6FeVO8", "space_group": "Cmmm", "property": "magnetic ordering temperature, exchange couplings and magnons", "method": {"name": "r²SCAN linear response, with a classical Monte Carlo", "program": "The DFT code and UppASD 6.0.2"}, "notes": ["These values belong to the calculated collinear order, which may well not be the real one, and another order would have others.", "The spins are turned slightly, with all the electrons free to relax, and the energy is mapped on E = −Σ J e·e over pairs of unit vectors, so a positive J favours parallel spins.", "The response leaves out the U with which the crystal was relaxed.", "The model leaves out anisotropy, which can hold a collinear order against a small gain.", "The Curie–Weiss temperature is much rougher than an ordering temperature, and can have the wrong sign where couplings compete.", "A coupling's neighbours are the number of such pairs that an atom of its first site has, on average.", "The remaining notes are on the crystal's structure and ground state.", "In our tests on oxides, the gap in r²SCAN with a U missed measured ones by 0.5 eV on average, and was about as often too wide as too narrow.", "r²SCAN+U can choose the wrong magnetic order, or give one to a crystal that really has none.", "With a U, an order of the d orbitals can distort a crystal far more than it really does."], "caution": "Some of these results are doubtful; see the notes after them.", "values": {"neel_temperature_K": null, "mean_field_temperature_K": null, "curie_weiss_temperature_K": -327, "model_keeps_the_order": false, "magnon_bandwidth_meV": null, "mean_spins_with_what_they_induce_μB": {"Fe": 3.89, "V": 2.94}, "chief_couplings": [{"pair": "Fe–Fe", "distance_Å": 4.24, "neighbours": 4, "spins": "opposed", "J_meV": -16.6}, {"pair": "V–V", "distance_Å": 4.24, "neighbours": 4, "spins": "opposed", "J_meV": -23.1}, {"pair": "Fe–V", "distance_Å": 4.26, "neighbours": 2, "spins": "parallel", "J_meV": -5.6}, {"pair": "Fe–V", "distance_Å": 6.01, "neighbours": 8, "spins": "opposed", "J_meV": 0.14}]}, "structure": {"cell": {"a": 5.977, "b": 6.002, "c": 8.529}, "sites": [["Mg", "2a", 0, 0, 0], ["Mg", "2d", 0, 0, 0.5], ["Mg", "8m", 0.25, 0.25, 0.2504], ["Fe", "2b", 0.5, 0, 0], ["V", "2c", 0.5, 0, 0.5], ["O", "4e", 0.25, 0.25, 0], ["O", "4f", 0.25, 0.25, 0.5], ["O", "4k", 0, 0, 0.2495], ["O", "4l", 0, 0.5, 0.2507]], "relaxed_in": "r²SCAN+U (U = 2.5 eV on Fe and 1 eV on V)", "starting_structure": "a calculated one from the Materials Project"}, "ground_state": {"method": "r²SCAN+U", "program": "dft", "energy_above_hull_meV_per_atom": 64, "magnetic_order": "antiferromagnetic"}, "notes_on_the_results": {"notes": ["In this calculation it is an insulator.", "All of one atom's couplings add up to: Fe +55.5, V +81.0 meV. In such a sum each counts as positive where it favours this order. The model fades them out between 7 and 14 Å, and each sum is of the faded ones, though the chief couplings are given whole. In the model, parallel spins lie 78 meV per spin above this order, with the structure held.", "Cooled in UppASD, the model ends in another collinear order, 12 meV per spin below this order. That gain is 26.4% of the cooled state's energy. In that state the Fe–V pairs at 4.26 Å that are parallel in this order have a mean cosine of −1.00, and the Fe–V pairs at 6.01 Å that are opposed in this order have a mean cosine of +1.00.", "In a classical Monte Carlo (UppASD) the cooled state orders at 248 K, against 380 K in mean field. Since that state isn't the collinear order that was calculated, neither of its temperatures is given as a value. Couplings from small turns may not hold so far from the calculated order, so they suggest only that turning some spins would lower it.", "The response is on a k-mesh of 96 points, with a smearing of 0.05 eV.", "With the same couplings, quantum spins that all had one S would have mean-field and Curie–Weiss temperatures (S + 1)/S times as large as these classical ones. But the model's moments differ in size, and if the real spins do too, no such factor holds.", "For Cr, Mn, Fe and Ni, r²SCAN's couplings are usually too strong (judging by Alaei et al., arXiv:2504.15764). Classical spins order too low, which partly hides that in the temperature.", "The remaining notes are on the crystal's structure and ground state.", "The crystal's structure is within 0.1 Å of space group P4/mmm.", "The crystal's relaxation began in space group P4/mmm with 16 atoms in the primitive cell, and didn't keep that symmetry.", "Another structure of this formula, one from the Materials Project in space group P4/mmm too but with its atoms arranged differently, lies 6 meV per atom below the crystal.", "The lowest calculated mixture of competing phases rests on the fitted energy of Fe, with which that metal's compounds are usually off by 0.1 eV for each of its atoms, and seldom by over 0.3. Alloys and other metal-rich compounds of Fe are left out in r²SCAN+U, and one of them might lower the mixture."]}, "run_times": {"this_property": ["r²SCAN single point (32 atoms, 72 k-points, spin-polarised, light settings): 22 s on 16 vCPUs (AMD EPYC).", "r²SCAN single point with exchange couplings (32 atoms, 96 k-points, spin-polarised): 7.3 min on 16 vCPUs (Intel Xeon).", "UppASD, classical Heisenberg Monte Carlo temperature scan with the model's ground state (4 spins and 292 couplings per cell, supercells of some thousands of spins): 2.9 min on 2 vCPUs (AMD EPYC).", "Together these used 2.1 vCPU-hours."]}}